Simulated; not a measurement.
{"formula": "Sr2Rh6P5", "space_group": "I4/mmm", "property": "orbital make-up of the electronic states", "method": {"name": "r²SCAN, with Löwdin's projections of the states", "program": "our DFT code", "known_error": "In our tests on 61 crystals, our DFT code and VASP agreed within 0.05 eV on a centre and 1 point on a share nine times in ten, but another choice of orbitals often changes a share by 10 to 60% of itself, and typically moves a centre by 0.1 eV, or by 0.3 for an early metal's d and 0.7 for a metal's p."}, "notes": ["Our DFT code projects the states on free atoms' orbitals, made orthogonal by Löwdin's method, and our own script averages over energy, so counts and shares are approximate.", "A shell's centre is the mean energy of the middle 80% of its filled states, over all its element's atoms, and its marks are the means around their 10% and 90% points. Its count includes its share of the bonds, so a formally empty shell has one too.", "Energies are from the Fermi level, and states are counted down to −12 eV, or −17 for P 3p. A shell may have gaps between its marks, so its centre is a mean and needn't be a level. Weight in a distant band can pull a mark far out, and the centre too.", "Densities of states are of both spins, and are converged to about 5%, except beside narrow peaks and in dips. Those at the Fermi level are averaged over about 0.1 eV, so beside a steep edge they take in its tail.", "The rest of the states lies in shells that aren't named, such as most elements' outer s, or in no orbital, as between the atoms. Most metals' empty p shells aren't projected on, so their neighbours' counts and shares take in part of that weight.", "The empty d shell of Sr is projected on for the shares, and not for the counts.", "The d shell of Sr is wide enough to take in part of the neighbours' states, so its weight at the Fermi level can be too high."], "structure": {"cell": {"a": 3.92, "c": 29.413}, "sites": [["Sr", "4e", 0, 0, 0.1466], ["Rh", "4d", 0, 0.5, 0.25], ["Rh", "8g", 0, 0.5, 0.048], ["P", "2a", 0, 0, 0], ["P", "4e", 0, 0, 0.2936], ["P", "4e", 0, 0, 0.4098]], "relaxed_in": "r²SCAN", "starting_structure": "a calculated one, made by putting other elements into a structure from the Materials Project or the Crystallography Open Database and relaxing it with the learned potential PET-OMat"}, "values": {"filled_shells": {"Rh 4d": {"electrons_per_atom": 8.2, "centre_eV": -3.64, "lower_mark_eV": -6.2, "upper_mark_eV": -1.5}, "P 3p": {"electrons_per_atom": 3.7, "centre_eV": -4.85, "lower_mark_eV": -6.8, "upper_mark_eV": -1.3}}, "states_at_the_fermi_level_per_eV_per_atom": 0.4, "mean_states_per_eV_per_atom_in_ranges_from_the_fermi_level": {"−1.5 to 0 eV": 0.38, "−0.3 to 0 eV": 0.39, "0 to 0.3 eV": 0.55, "0 to 1.5 eV": 0.59}, "shares_at_the_fermi_level_percent": {"Rh 4d": 48, "P 3p": 28, "Sr 4d": 11, "the rest": 12}, "states_at_the_fermi_level_per_eV_per_atom_of_its_element": {"Sr 4d": 0.29, "Rh 4d": 0.42, "P 3p": 0.29}}, "ground_state": {"method": "r²SCAN", "program": "our DFT code", "energy_above_hull_meV_per_atom": 33, "magnetic_order": "none"}, "notes_on_the_results": {"notes": ["Within 1.5 eV of the Fermi level the density of states, per eV and atom and averaged over about 0.1 eV, is highest (0.73) at +0.85 eV. Within 1.5 eV of the Fermi level it is lowest (0.31) at −0.55 eV."]}, "run_times": {"this_property": ["Our DFT code, r²SCAN single point with density of states, 2 runs (13 atoms, 9×9×9 k-mesh, 17×17×17 k-mesh for the density of states): 45 to 47 s each on 16 vCPUs (AMD EPYC).", "Of these, the runs added for the analysis of the shells (methods run: r²SCAN) used 13 vCPU-minutes.", "Of these, the runs added for the analysis of the Fermi level (methods run: r²SCAN) used 12 vCPU-minutes.", "A calculation may also rest on runs that weren't added for it."]}}